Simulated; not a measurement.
{"material": "amorphous SiO₂/largely crystalline HfO₂ with an oxide layer of 75% Al and 25% B", "family": "dipole layers between amorphous silica and largely crystalline hafnia", "design": {"dopant": "Al", "codopant": "B", "share": 25}, "added_cations_1e14_per_cm2": {"Al": 5.44, "B": 1.81}, "method": "Learned potentials made this structure. NEP89 quenched the two films, and PET-MAD relaxed them, and then, with every mass set to 25 u, melted the middle of the stack at 5000 K, held it at 3200 K for 4.5 ps, cooled it to 1400 K in 9 ps and then to 100 K, and relaxed it. r²SCAN at 500 eV (PAW, Γ point, dipole correction) then relaxed it for up to 12 steps, towards 0.12 eV/Å. Atoms tagged 0 stayed where the potentials put them, and those tagged 2 moved as one body. The undoped stacks' and crystalline oxides' values were calculated beforehand in the DFT code, with the same PAW files. A threshold shift is the vacuum step of a blank, which is the same stack with a layer of HfO₂, less this stack's.", "check_against_measurements": "This method missed its check: for six elements, differences between mean shifts were 0.32 V off, where 0.25 was allowed and predicting no change gives 0.44. That supports a large change's direction, and not its size. The other quantities are unchecked. Measured with Al alone, in other stacks: +40 mV for each 10¹⁴/cm² (Suarez-Segovia et al., IEEE Electron Device Letters), and +0.12 V for 0.56 nm of its oxide (Zheng et al., IEEE Transactions on Electron Devices, 2022). No measured shift was compared for B.", "limits": "There is no silicon channel, gate metal or fixed charge, and the layer was put at the interface by hand. The potentials have no explicit long-range electrostatics. PET-MAD's energies favour large dipoles more than r²SCAN's do, so it probably exaggerates differences between layers. The slab's free faces can set its gap. The melt's height is fixed by an assumed volume for each oxide, which the added thickness mostly repeats.", "note": "This is one small glass. Its step scatters from glass to glass by 0.6 to 1.2 V, depending on the layer, so only the mean of many is a prediction. A state's shares are as the DFT code divides it among the atoms, and another division would give other shares.", "zero_of_the_shifts": "The blank only adds HfO₂ to HfO₂, which should shift nothing, yet its vacuum step lies 0.26 ± 0.05 V from that of the stack with no layer, for an unknown cause. So the zero of these shifts is unsure by about that much, and those from the blank were mostly more negative than the measured ones.", "threshold_shift_of_all_cells_V": {"mean": 0.13, "standard_error": 0.077, "cells": 128, "mean_from_the_stack_with_no_layer": 0.394}, "r2SCAN": {"vacuum_step_hafnia_less_silica_eV": -1.0, "slab_gap_eV": 4.439, "highest_filled_state_shares": {"Si": 0.01, "O": 0.95, "Hf": 0.01, "Al": 0.03, "B": 0.01}, "lowest_empty_state_shares": {"Si": 0.0, "O": 0.43, "Hf": 0.56, "Al": 0.01, "B": 0.0}, "threshold_shift_V": -0.865, "largest_force_left_eV_per_angstrom": 0.056, "dopants": {"Al": {"effective_coordination_number": 4.03, "oxygen_bond_angstrom": 1.772, "share_of_its_oxygens_on_Si": 0.3, "share_of_its_oxygens_on_Hf": 0.5}, "B": {"effective_coordination_number": 2.76, "oxygen_bond_angstrom": 1.35, "share_of_its_oxygens_on_Si": 0.17, "share_of_its_oxygens_on_Hf": 0.17}}, "Si_O_Si_bridges": 42, "oxygens_on_one_Si": 12, "O_O_bonds": 0}, "structure_from_the_learned_potentials": {"cell_angstrom": [10.5, 10.5, 29.0], "elements": "Si O O O O Si O Si O O O O O O O O Si O O O O Si Si O Si Si Si Si O O O O O O O O O Si O O O Si Si O O O Si O Si Si Si Si O O Si O O O O O O O Si Si O O Si Si O Si O O O O O O O Hf O O O O O O Hf Hf Hf Hf Hf Hf Hf O O Hf Hf Hf Hf Hf Hf Hf Hf Hf Hf O O O O O Hf O O O Hf O O Hf O O O O O O O O O O O O O Hf O O Hf O O O O O Hf O O O O O O O Al O O Al B B O O Al O O Al O Al O Al O O", "tags": "00000110011001011111111110001000100000011011111001110100100101001111111022111212111212111222212111111221221221112122111222122212221122221112211211111111111111111111", "positions_angstrom": [[9.438, 1.567, 7.586], [3.667, 6.087, 7.746], [10.252, 8.343, 5.966], [7.912, 2.169, 7.739], [0.241, 3.894, 8.868], [1.365, 7.253, 11.254], [0.192, 3.174, 13.486], [0.986, 3.529, 7.494], [6.335, 0.138, 7.501], [7.312, 0.938, 17.623], [4.93, 9.617, 10.66], [3.45, 8.221, 9.269], [4.907, 9.695, 5.609], [0.865, 2.035, 11.212], [9.073, 8.654, 8.465], [10.307, 5.058, 14.959], [2.893, 5.909, 16.491], [8.861, 9.545, 12.971], [1.125, 5.704, 10.745], [5.188, 7.882, 12.575], [2.89, 7.682, 11.573], [9.248, 8.029, 12.488], [8.775, 0.161, 11.79], [3.294, 6.181, 14.956], [10.331, 5.012, 9.975], [6.342, 1.71, 7.856], [2.511, 9.424, 8.679], [1.383, 8.343, 6.169], [0.369, 7.636, 12.486], [2.467, 2.821, 7.617], [5.47, 8.047, 7.549], [5.261, 2.635, 7.04], [10.102, 10.264, 10.934], [9.355, 0.16, 6.806], [1.267, 4.969, 6.82], [10.402, 2.577, 6.73], [9.43, 6.233, 9.206], [3.481, 10.419, 6.021], [10.253, 1.352, 8.98], [1.934, 10.472, 9.766], [8.684, 7.903, 10.975], [2.72, 5.62, 6.499], [5.521, 0.883, 14.103], [9.626, 4.096, 11.134], [5.844, 1.506, 9.53], [5.157, 6.912, 10.041], [3.073, 0.488, 15.936], [7.583, 8.795, 6.221], [6.082, 9.27, 6.686], [5.893, 0.439, 10.856], [4.476, 8.07, 11.114], [9.602, 7.768, 9.663], [2.229, 6.995, 5.736], [2.141, 9.669, 16.097], [9.071, 9.065, 6.877], [2.196, 9.582, 5.451], [8.996, 0.733, 19.642], [1.453, 8.596, 7.775], [3.56, 4.339, 5.833], [8.638, 6.938, 13.465], [3.37, 10.364, 7.661], [0.669, 8.056, 10.015], [4.518, 7.212, 8.558], [3.714, 2.834, 6.52], [8.926, 1.718, 12.192], [1.869, 1.626, 15.949], [1.211, 8.383, 16.422], [10.146, 2.809, 12.022], [3.989, 0.48, 14.618], [0.607, 0.787, 10.213], [5.564, 0.907, 12.432], [3.457, 1.497, 5.59], [0.301, 9.83, 21.523], [3.805, 2.056, 21.731], [8.48, 3.683, 14.169], [6.506, 10.384, 14.914], [5.702, 8.658, 19.827], [7.304, 0.584, 23.112], [5.639, 3.405, 19.889], [7.3, 9.83, 21.524], [5.507, 0.696, 19.493], [4.16, 5.873, 17.54], [2.064, 3.426, 19.886], [5.552, 6.991, 23.542], [7.242, 4.854, 19.457], [3.803, 0.582, 23.11], [9.021, 7.344, 18.068], [7.299, 10.043, 19.383], [3.746, 4.873, 19.443], [2.052, 8.421, 22.007], [9.052, 3.174, 22.027], [9.05, 4.548, 23.496], [2.053, 1.734, 23.547], [4.95, 6.671, 14.096], [5.552, 8.421, 22.007], [0.364, 10.002, 19.363], [2.089, 2.331, 18.12], [9.002, 2.227, 18.32], [5.454, 7.456, 18.06], [5.597, 2.208, 18.203], [3.74, 9.94, 19.37], [7.301, 5.84, 23.122], [3.801, 5.841, 23.121], [5.49, 5.998, 19.63], [9.051, 6.99, 23.542], [5.55, 9.795, 23.474], [0.146, 8.728, 17.684], [2.05, 4.548, 23.496], [5.553, 3.173, 22.028], [4.055, 8.772, 17.864], [7.388, 8.902, 17.619], [2.145, 0.762, 19.352], [0.302, 5.84, 23.12], [5.738, 7.402, 15.862], [3.8, 4.581, 21.542], [0.303, 0.584, 23.11], [7.281, 3.429, 17.932], [9.263, 0.169, 15.757], [8.635, 7.073, 16.019], [0.301, 4.582, 21.541], [5.552, 4.549, 23.496], [7.302, 4.583, 21.541], [2.002, 8.847, 19.896], [0.302, 2.059, 21.732], [9.055, 9.793, 23.475], [2.051, 6.99, 23.54], [0.204, 1.032, 17.806], [3.802, 7.304, 21.725], [0.301, 7.304, 21.724], [9.052, 8.42, 22.007], [8.968, 6.04, 19.683], [8.96, 3.458, 19.906], [2.054, 3.173, 22.027], [9.053, 1.733, 23.549], [7.302, 7.304, 21.724], [7.304, 2.058, 21.733], [0.272, 3.464, 18.124], [7.192, 6.141, 17.748], [0.355, 5.007, 19.508], [5.555, 1.733, 23.549], [2.053, 9.796, 23.475], [2.074, 5.933, 19.547], [9.053, 8.709, 19.754], [3.797, 9.829, 21.522], [7.45, 10.488, 10.895], [6.369, 5.249, 14.693], [7.652, 10.258, 16.217], [10.028, 2.923, 15.858], [0.462, 7.933, 15.112], [0.312, 4.472, 16.555], [5.337, 4.512, 12.217], [9.802, 3.69, 14.483], [10.312, 5.839, 17.623], [4.385, 5.26, 12.533], [6.835, 3.649, 13.985], [5.826, 2.396, 14.617], [3.882, 0.902, 17.326], [7.107, 6.285, 15.94], [3.896, 3.295, 18.076], [0.092, 1.22, 15.985], [2.068, 4.527, 16.66], [9.798, 6.72, 14.749], [6.373, 3.792, 12.215], [2.073, 7.18, 17.007]]}, "structure_after_r2SCAN": {"cell_angstrom": [10.5, 10.5, 29.0], "elements": "Si O O O O Si O Si O O O O O O O O Si O O O O Si Si O Si Si Si Si O O O O O O O O O Si O O O Si Si O O O Si O Si Si Si Si O O Si O O O O O O O Si Si O O Si Si O Si O O O O O O O Hf O O O O O O Hf Hf Hf Hf Hf Hf Hf O O Hf Hf Hf Hf Hf Hf Hf Hf Hf Hf O O O O O Hf O O O Hf O O Hf O O O O O O O O O O O O O Hf O O Hf O O O O O Hf O O O O O O O Al O O Al B B O O Al O O Al O Al O Al O O", "tags": "00000110011001011111111110001000100000011011111001110100100101001111111022111212111212111222212111111221221221112122111222122212221122221112211211111111111111111111", "positions_angstrom": [[9.438, 1.567, 7.586], [3.667, 6.087, 7.746], [10.252, 8.343, 5.966], [7.912, 2.169, 7.739], [0.241, 3.894, 8.868], [1.35, 7.267, 11.248], [0.233, 3.208, 13.458], [0.986, 3.529, 7.494], [6.335, 0.138, 7.501], [7.402, 1.129, 17.486], [4.915, 9.689, 10.597], [3.45, 8.221, 9.269], [4.907, 9.695, 5.609], [0.874, 2.049, 11.201], [9.073, 8.654, 8.465], [10.413, 5.195, 14.835], [2.946, 6.103, 16.398], [8.804, 9.568, 12.929], [1.142, 5.72, 10.716], [5.2, 8.011, 12.511], [2.87, 7.732, 11.558], [9.18, 8.056, 12.438], [8.762, 0.195, 11.761], [3.323, 6.351, 14.854], [10.341, 5.023, 9.965], [6.342, 1.71, 7.856], [2.511, 9.424, 8.679], [1.383, 8.343, 6.169], [0.301, 7.615, 12.456], [2.467, 2.821, 7.617], [5.47, 8.047, 7.549], [5.261, 2.635, 7.04], [10.107, 10.281, 10.946], [9.355, 0.16, 6.806], [1.267, 4.969, 6.82], [10.402, 2.577, 6.73], [9.43, 6.233, 9.206], [3.481, 10.419, 6.021], [10.253, 1.352, 8.98], [1.931, 10.467, 9.766], [8.629, 7.924, 10.931], [2.72, 5.62, 6.499], [5.579, 1.033, 14.012], [9.637, 4.119, 11.129], [5.84, 1.556, 9.498], [5.164, 6.945, 10.038], [3.122, 0.68, 15.81], [7.583, 8.795, 6.221], [6.082, 9.27, 6.686], [5.903, 0.49, 10.804], [4.458, 8.141, 11.066], [9.59, 7.766, 9.655], [2.229, 6.995, 5.736], [2.196, 9.86, 15.97], [9.071, 9.065, 6.877], [2.196, 9.582, 5.451], [9.063, 0.96, 19.519], [1.453, 8.596, 7.775], [3.56, 4.339, 5.833], [8.595, 6.98, 13.441], [3.37, 10.364, 7.661], [0.646, 8.072, 10.018], [4.518, 7.212, 8.558], [3.714, 2.834, 6.52], [8.933, 1.747, 12.182], [1.923, 1.82, 15.806], [1.269, 8.574, 16.298], [10.158, 2.832, 12.004], [4.038, 0.655, 14.497], [0.611, 0.794, 10.213], [5.604, 1.013, 12.351], [3.457, 1.497, 5.59], [0.381, 10.064, 21.39], [3.885, 2.29, 21.598], [8.542, 3.856, 14.078], [6.561, 10.537, 14.82], [5.787, 8.878, 19.692], [7.384, 0.818, 22.979], [5.723, 3.62, 19.754], [7.38, 10.064, 21.392], [5.585, 0.913, 19.346], [4.227, 6.077, 17.42], [2.149, 3.645, 19.753], [5.632, 7.225, 23.41], [7.322, 5.066, 19.326], [3.883, 0.816, 22.978], [9.102, 7.54, 17.954], [7.383, 10.255, 19.25], [3.831, 5.086, 19.315], [2.132, 8.655, 21.875], [9.132, 3.408, 21.894], [9.13, 4.782, 23.364], [2.133, 1.968, 23.414], [4.993, 6.8, 14.028], [5.632, 8.655, 21.874], [0.44, 10.214, 19.227], [2.18, 2.545, 17.981], [9.076, 2.443, 18.187], [5.534, 7.665, 17.934], [5.682, 2.417, 18.065], [3.818, 10.151, 19.231], [7.381, 6.075, 22.989], [3.881, 6.075, 22.988], [5.567, 6.218, 19.511], [9.131, 7.224, 23.41], [5.63, 10.029, 23.341], [0.218, 8.925, 17.558], [2.13, 4.782, 23.363], [5.633, 3.407, 21.895], [4.127, 8.971, 17.734], [7.48, 9.095, 17.49], [2.225, 0.977, 19.209], [0.382, 6.074, 22.988], [5.82, 7.581, 15.742], [3.88, 4.815, 21.409], [0.383, 0.818, 22.978], [7.36, 3.634, 17.796], [9.34, 0.345, 15.596], [8.731, 7.235, 15.917], [0.381, 4.816, 21.408], [5.632, 4.783, 23.363], [7.382, 4.817, 21.408], [2.08, 9.071, 19.76], [0.382, 2.293, 21.599], [9.135, 10.027, 23.342], [2.131, 7.224, 23.408], [0.268, 1.216, 17.674], [3.882, 7.538, 21.593], [0.381, 7.538, 21.591], [9.132, 8.654, 21.875], [9.044, 6.262, 19.572], [9.038, 3.681, 19.771], [2.134, 3.407, 21.894], [9.133, 1.967, 23.416], [7.382, 7.538, 21.592], [7.384, 2.293, 21.6], [0.36, 3.649, 18.028], [7.268, 6.336, 17.628], [0.443, 5.214, 19.384], [5.635, 1.967, 23.417], [2.133, 10.03, 23.343], [2.159, 6.146, 19.42], [9.134, 8.931, 19.626], [3.877, 10.063, 21.39], [7.463, 10.538, 10.825], [6.408, 5.382, 14.636], [7.739, 10.441, 16.095], [10.053, 3.104, 15.806], [0.527, 8.094, 14.995], [0.38, 4.648, 16.459], [5.381, 4.635, 12.143], [9.857, 3.827, 14.416], [10.389, 6.022, 17.502], [4.428, 5.373, 12.477], [6.898, 3.81, 13.908], [5.9, 2.542, 14.524], [3.938, 1.103, 17.187], [7.192, 6.47, 15.816], [3.984, 3.495, 17.952], [0.151, 1.401, 15.865], [2.138, 4.71, 16.581], [9.883, 6.857, 14.639], [6.429, 3.934, 12.142], [2.136, 7.382, 16.898]]}, "run_times": ["melt and quench of 2 cells with the learned potential PET-MAD, 64 runs (164 atoms): 2,180 to 7,327 s each on 4 vCPUs (AMD EPYC, Intel Xeon).", "r²SCAN relaxation, 128 runs (164 atoms): 112 to 1,046 s each on 16 vCPUs (AMD EPYC, Intel Xeon).", "HSE06 single point, 4 runs (164 atoms): 366 to 703 s each on 16 vCPUs (AMD EPYC)."]}